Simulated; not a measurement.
{"formula": "CeNi2P2", "space_group": "I4/mmm", "property": "phonon-limited electrical resistivity", "method": {"name": "An attempt at harmonic phonons and their coupling to each spin's electrons by linear response in PBEsol, without spin–orbit coupling", "program": "dft", "known_error": "It leaves out magnons and disorder of the spins, and in our tests it gave 0.24 to 0.79 times the measured resistivities of seven magnets that are ordered at 300 K, and Fe's current a polarisation of 21%, against 77% measured in a film (arXiv:2412.20531), but no crystal in those tests has f electrons among its bands."}, "notes": ["It's in PBEsol since we don't run r²SCAN's linear response on magnets.", "The remaining notes are on the crystal's structure and ground state.", "A real form can lie above another if it is made at high pressure or temperature. DFT can also misrank two forms, as r²SCAN puts rutile above anatase, and hcp Co above bcc.", "r²SCAN leaves the 4f electron of trivalent Ce at the Fermi level, which can make an insulator a metal. A partly filled 4f shell has several states in r²SCAN, and a calculation can end in one that is up to 0.1 eV per atom above the lowest.", "r²SCAN can give a metal moments that are too large, or that the real one lacks, and can choose the wrong order."], "caution": "The crystal's structure or ground state is in some doubt; see the notes after the results.", "structure": {"cell": {"a": 3.906, "c": 9.677}, "sites": [["Ce", "2a", 0, 0, 0], ["Ni", "4d", 0, 0.5, 0.25], ["P", "4e", 0, 0, 0.37]], "relaxed_in": "r²SCAN", "starting_structure": "a calculated one from the Materials Project"}, "values": {"resistivity_300K_microohm_cm": null}, "ground_state": {"method": "r²SCAN", "program": "dft", "energy_above_hull_meV_per_atom": 35, "magnetic_order": "antiferromagnetic"}, "notes_on_the_results": {"notes": ["No value is given. PBEsol loses its moments, so the response would be of another state than the ground state's. Either state may be the real one. PBEsol treats the f electrons of Ce as ordinary band electrons, which is wrong where they are nearly localised.", "The remaining notes are on the crystal's structure and ground state.", "The crystal lies 35 meV per atom above another structure of this formula, one built by analogy with a form of ThNi₂P₂, in space group Pnma."]}, "run_times": {"this_property": ["PBEsol single point, 2 runs (10 atoms): 22 s (72 k-points, spin-polarised) and 34 s (9×9×9 k-mesh) on 4 vCPUs (Intel Xeon).", "PBEsol single point (10 atoms, 9×9×9 k-mesh, spin-polarised): 16 s on 16 vCPUs (Intel Xeon).", "PBEsol relaxation (10 atoms, 300 k-points, 6 steps): 13 s on 16 vCPUs (Intel Xeon).", "Together these used 11 vCPU-minutes."]}}